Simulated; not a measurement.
{"molecule": "NiOBr", "what": "The cross section and rate for the ionisation of bromooxonickel by electrons, with its polarisability, in the gas", "formula": "BrNiO", "about": "Each species is calculated as one molecule in vacuum, in its lowest form found. Molecules are chosen to fill series, and some have never been made.", "series": ["The ions of MOBr, in the gas", "The ions of Ni(O)X, in the gas"], "method": {"structure": "The lowest form found of the neutral, a quartet, from starts that the learned potential OrbMol-v2 proposed. It was relaxed in ωB97X-D3(BJ), in PySCF.", "cross_section": "The binary-encounter-Bethe (BEB) model of Kim and Rudd (Phys. Rev. A 50, 3954), a formula with no fitted constant, on the binding and kinetic energies of Hartree–Fock orbitals from PySCF 2.15.1. Those are in def2-TZVP. The level with the largest share (92%) of the orbital that ωB97X-D3(BJ)'s ion lacks is moved to ωB97M-V's vertical ionisation energy, as is any that lies above that, and the others keep Hartree–Fock's energies, which are often too deep. The rates depend strongly on those levels, so they're rougher than the peak. It's the total over all the ions that a collision gives, but leaves out excitation followed by autoionisation. Orbitals of like energies are listed together. Atoms beyond Ne have that basis uncontracted, and SBKJC core potentials, after Huo and Kim (Chem. Phys. Lett. 319, 576). Ionisation from those cores is left out.", "on_G₀W₀'s_levels": "The same sum, on ωB97X-D3(BJ)'s orbitals in that basis, with their binding energies from PySCF's G₀W₀ (density-fitted, by analytic continuation), and with no level moved. Each estimates a band of the photoelectron spectrum, without spin–orbit coupling, though beyond about 20 eV a real band often breaks up into satellites. Levels that DFT puts deeper than 40 eV only keep DFT's energies, and are marked so. A level's make-up is Löwdin's, in the free atoms' orbitals. Each spin has levels of its own, which only roughly stand for the ion's multiplets.", "dipole_and_polarisability": "ωB97M-V without its VV10 term, in PySCF, with all electrons in x2c-TZVPPall and diffuse functions. The polarisability is the electronic part alone, from the dipole in small static fields."}, "checks_against_measurements": ["On 1 measured peak cross section of a transition metal's compound, BEB on Hartree–Fock's levels is off by 0.30 Å² (2.0%), but that is too few to judge. BEB on G₀W₀'s levels is off by 9.7%.", "The rates, and the cross sections away from the peak, aren't checked.", "On 23 measured first photoelectron bands of transition metals' compounds (mostly closed shells), G₀W₀ is off by a mean of 0.25 eV (2.6%) and at most 0.7 eV, which passes the limit of 5% that was set beforehand. Their deeper levels aren't checked.", "On 16 measured polarisabilities (of hydrides, halides, three metallocenes and OsO4), ωB97M-V is off by a mean of 0.31 Å³ (3.6%), which passes the limit of 6% that was set beforehand, as do its trends. It had no case like this one, so this counts as unchecked."], "doubts": ["Some of these results are doubtful; see the notes after them."], "vertical_ionisation_energy_eV": {"ωB97M-V": 10.48, "PBE0-D3(BJ)": 10.5, "r²SCAN-D4": 10.47, "B2GP-PLYP-D3(BJ)": 10.58, "CCSD(T)": 10.54}, "Hartree–Fock_orbitals_[binding_eV,kinetic_eV,electrons]": [[11.3, 21.6, 3, "moved to the ionisation energy"], [11.4, 17.8, 1], [12.7, 22.4, 1], [12.7, 25.1, 1], [13.4, 58.2, 1], [14.2, 89.5, 1], [14.7, 74.5, 1], [14.9, 87.4, 1], [16.8, 94.5, 1], [18.4, 240.3, 1], [18.7, 201.5, 1], [19.0, 231.5, 1], [20.7, 240.2, 2], [22.1, 222.8, 2], [22.9, 242.0, 1], [27.6, 14.8, 1], [27.7, 18.3, 1], [31.9, 79.6, 1], [36.6, 84.6, 1], [88.0, 125.6, 3], [95.1, 127.6, 3], [134.6, 66.2, 1], [140.6, 67.0, 1], [560.0, 794.6, 2]], "BEB_cross_section_Å²": {"12 eV": 0.376, "15 eV": 1.46, "20 eV": 3.26, "30 eV": 5.58, "50 eV": 7.48, "70 eV": 7.91, "100 eV": 7.76, "200 eV": 6.43, "500 eV": 4.04, "1000 eV": 2.55}, "its_peak": {"eV": 76, "Å²": 7.92}, "BEB_rate_coefficient_for_Maxwellian_electrons_m³_per_s": {"kT = 2 eV": {"value": 2.2e-16, "with_the_methods'_highest_and_lowest_ionisation_energies": [2.1e-16, 2.2e-16]}, "kT = 3 eV": {"value": 1.8e-15, "with_the_methods'_highest_and_lowest_ionisation_energies": [1.8e-15, 1.8e-15]}, "kT = 5 eV": {"value": 1.2e-14, "with_the_methods'_highest_and_lowest_ionisation_energies": [1.1e-14, 1.2e-14]}, "kT = 10 eV": {"value": 5.8e-14, "with_the_methods'_highest_and_lowest_ionisation_energies": [5.7e-14, 5.8e-14]}}, "on_G₀W₀'s_levels": {"G₀W₀_levels_[binding_eV,kinetic_eV,electrons,make-up]": [[10.6, 26.9, 1, "92% Br 4p"], [10.7, 33.3, 2, "94% Br 4p"], [10.8, 21.7, 1, "87% Br 4p"], [11.9, 33.5, 1, "70% Br 4p, 24% O 2p"], [11.9, 206.3, 1, "84% Ni 3d"], [12.0, 237.9, 1, "100% Ni 3d"], [12.1, 27.8, 1, "81% Br 4p"], [12.6, 97.3, 1, "59% O 2p, 34% Ni 3d"], [12.8, 120.9, 1, "60% O 2p, 28% Ni 3d"], [13.0, 104.0, 1, "78% O 2p"], [13.2, 184.4, 1, "80% Ni 3d"], [13.5, 135.9, 1, "62% O 2p, 32% Ni 3d"], [13.7, 240.8, 2, "98% Ni 3d"], [14.4, 108.7, 1, "47% O 2p, 33% Ni 3d"], [15.8, 200.6, 1, "80% Ni 3d"], [16.0, 166.9, 1, "64% Ni 3d, 35% O 2p"], [16.5, 174.8, 1, "62% Ni 3d, 28% O 2p"], [23.7, 15.1, 2, "94% Br 4s"], [28.3, 82.0, 1, "89% O 2s"], [31.1, 86.0, 1, "91% O 2s"], [76.0, 125.2, 3, "100% Ni 3p", "DFT's"], [78.0, 126.2, 2, "100% Ni 3p", "DFT's"], [80.2, 127.1, 1, "99% Ni 3p", "DFT's"], [117.0, 65.9, 1, "99% Ni 3s", "DFT's"], [119.6, 66.5, 1, "99% Ni 3s", "DFT's"], [524.9, 794.0, 2, "100% O 1s", "DFT's"]], "BEB_cross_section_Å²": {"12 eV": 0.316, "15 eV": 1.52, "20 eV": 3.47, "30 eV": 6.0, "50 eV": 8.17, "70 eV": 8.74, "100 eV": 8.73, "200 eV": 7.44, "500 eV": 4.79, "1000 eV": 3.05}, "its_peak": {"eV": 83, "Å²": 8.8}, "BEB_rate_coefficient_for_Maxwellian_electrons_m³_per_s": {"kT = 2 eV": 2.2e-16, "kT = 3 eV": 1.9e-15, "kT = 5 eV": 1.2e-14, "kT = 10 eV": 6.2e-14}, "agreement": "Its first level, at 10.65 eV, is within 1% of ωB97M-V's vertical ionisation energy without its spin–orbit shift. Its peak is 11% above that on Hartree–Fock's levels, and its rate at kT = 3 eV is 3% above theirs."}, "in_ωB97M-V": {"dipole_moment_D": 0.71, "mean_polarisability_Å³": 8.06}, "atoms_in_ωB97X-D3(BJ)_Å": "Ni 0.000 0.000 0.000; O -1.047 -1.175 -0.459; Br 1.413 1.615 0.619", "notes_on_the_results": {"doubts": ["In ωB97M-V, NiOBr⁺ at the neutral's structure is a mixture of spins (⟨S²⟩ is 2.97, against 2.00 for a pure triplet), and no energy is corrected for that."]}, "run_times": ["ωB97X-D3(BJ) relaxations of a neutral species, with its vibrations, and its single points in four functionals and with spin–orbit coupling, and its ions at that structure, its Hartree–Fock orbitals and its dipole in small fields, in PySCF (3 atoms): 699 s on 4 vCPUs (AMD EPYC).", "ωB97X-D3(BJ) single points of a neutral and its cation, with the neutral's Hartree–Fock orbitals and G0W0 levels, in PySCF (3 atoms): 126 s on 4 vCPUs (Intel Xeon)."]}